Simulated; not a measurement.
{"formula": "MgIrAs", "space_group": "Pnma", "property": "Mössbauer parameters", "of": {"nucleus": "193Ir"}, "method": {"name": "r²SCAN", "program": "dft", "known_error": "These runs use's own PAW data, which differ from the ground state's."}, "notes": ["Spin–orbit coupling is left out, which can move the gradients at and beside Ir. In our tests it moved some heavy elements' by next to nothing, and Bi's in Bi₂Se₃ by over half."], "values": {"sites": {"Ir": {"isomer_shift_mm_per_s": -0.62, "quadrupole_splitting_mm_per_s": 2.46, "Vzz_1e21_V_per_m2": 14.5, "asymmetry": 0.78, "Vzz_axis": "towards a neighbouring As"}}}, "structure": {"cell": {"a": 6.517, "b": 4.144, "c": 7.289}, "sites": [["Mg", "4c", 0.0173, 0.25, 0.175], ["Ir", "4c", 0.1589, 0.25, 0.5519], ["As", "4c", 0.2864, 0.25, 0.8706]], "relaxed_in": "r²SCAN", "starting_structure": "a calculated one from the Alexandria database"}, "ground_state": {"method": "r²SCAN", "program": "dft", "energy_above_hull_meV_per_atom": 92, "magnetic_order": "none"}, "notes_on_the_results": {"notes": ["The parameters are for atoms at rest. Velocities are for the γ ray of 73 keV. The splitting has the sign of eQVzz, for the ground level's tabulated quadrupole moment Q of +751 mb (Stone, IAEA, INDC(NDS)-0833, 2021).", "By Löwdin's projections in the DFT code, Ir's d orbitals hold 8.34 electrons, and dxy + dx²−y² − (dxz + dyz)/2 − dz² is +0.18, with z along the axis of Vzz. These counts move charge from anions to cations, so they compare only between sites with like neighbours, and to about 0.03 electron. A positive imbalance makes Vzz more positive, but uneven p orbitals, which aren't counted, often outweigh it.", "The isomer shift is against Ir metal, from the density at the nucleus by a straight line that is fitted to the measured shifts of 7 sites. So few sites make the known error itself unsure, and five of them are complex ions, which we calculated in salts of our own choice."]}, "run_times": {"this_property": ["r²SCAN single point with electric field gradients (12 atoms, 924 k-points): 95 s on 4 vCPUs (Intel Xeon).", "r²SCAN single point with electric field gradients on a coarser k-mesh as a check (12 atoms, 450 k-points): 33 s on 4 vCPUs (Intel Xeon).", "r²SCAN single point (12 atoms, 450 k-points): 83 s on 4 vCPUs (Intel Xeon).", "Together these used 14 vCPU-minutes."]}}